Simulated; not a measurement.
{"formula": "C16H10Br2F4N2", "space_group": "P-1", "property": "band gap", "method": {"name": "HSE06, without phonons or spin–orbit coupling, but for the values that name the coupling", "program": "dft", "known_error": ""}, "notes": ["HSE06's band edges were sought on its k-mesh, at points where the ground state's bands lie at or near their edges, and where its own levels pointed to a narrower gap. So a place that symmetry doesn't fix is usually taken from those bands, and is only rough.", "Coordinates of k are in the reciprocal axes of the conventional cell."], "structure": {"cell": {"a": 6.856, "b": 10.642, "c": 11.742, "alpha": 104.42, "beta": 103.59, "gamma": 101.66}, "sites": [["C", "2i", 0.098, 0.133, 0.329], ["C", "2i", 0.1141, 0.0678, 0.2147], ["C", "2i", 0.1512, 0.0815, 0.4263], ["C", "2i", 0.185, 0.9529, 0.1982], ["C", "2i", 0.2249, 0.9677, 0.4103], ["C", "2i", 0.2437, 0.9029, 0.2962], ["C", "2i", 0.2964, 0.4935, 0.6808], ["C", "2i", 0.3071, 0.5852, 0.6151], ["C", "2i", 0.3264, 0.7804, 0.2825], ["C", "2i", 0.329, 0.6913, 0.0693], ["C", "2i", 0.3414, 0.5363, 0.8075], ["C", "2i", 0.3624, 0.7216, 0.6799], ["C", "2i", 0.3602, 0.1871, 0.9216], ["C", "2i", 0.4001, 0.6727, 0.8719], ["C", "2i", 0.378, 0.1577, 0.8062], ["C", "2i", 0.4068, 0.7649, 0.8068], ["H", "2i", 0.0479, 0.2245, 0.342], ["H", "2i", 0.0746, 0.1096, 0.1397], ["H", "2i", 0.1367, 0.1308, 0.5151], ["H", "2i", 0.1974, 0.9038, 0.1083], ["H", "2i", 0.1718, 0.6247, 0.0327], ["H", "2i", 0.2028, 0.6863, 0.257], ["H", "2i", 0.2343, 0.155, 0.957], ["H", "2i", 0.2697, 0.9292, 0.4869], ["H", "2i", 0.2709, 0.089, 0.7202], ["H", "2i", 0.4392, 0.788, 0.3686], ["N", "2i", 0.4282, 0.7652, 0.1858], ["N", "2i", 0.4544, 0.7198, 1.0017], ["Br", "2i", 0.1359, 0.4033, 0.148], ["Br", "2i", 0.2422, 0.5247, 0.4419], ["F", "2i", 0.2431, 0.361, 0.6226], ["F", "2i", 0.33, 0.4462, 0.8681], ["F", "2i", 0.369, 0.8139, 0.6208], ["F", "2i", 0.4519, 0.8963, 0.8671]], "relaxed_in": "r²SCAN+rVV10", "starting_structure": "a measured one from the Crystallography Open Database"}, "values": {"band_gap_eV": 3.8, "gap_type": "indirect", "valence_top_at": "zone-boundary point k = (0, 0, 0.5)", "conduction_bottom_at": "zone-boundary point k = (−0.5, 0.5, 0.5)", "least_direct_gap_eV": 3.89, "least_direct_gap_at": "near k = (0, −0.21, 0.23)", "band_gap_with_spin_orbit_eV": 3.75}, "ground_state": {"method": "r²SCAN+rVV10", "program": "dft", "energy_above_hull_meV_per_atom": 338, "band_gap_eV": 3.02, "magnetic_order": "none"}, "notes_on_the_results": {"notes": ["The gap with spin–orbit coupling is HSE06's, less the 0.05 eV that the coupling takes from the gap in r²SCAN on this structure."]}, "run_times": {"this_property": ["HSE06 single point with band energies (68 atoms, 12 k-points, bands at 7 k-points): 96 s on 32 vCPUs (Intel Xeon).", "r²SCAN single point, 2 runs (68 atoms): 18 s (12 k-points) and 41 s (60 k-points) on 16 vCPUs (Intel Xeon).", "r²SCAN single point with band energies, 3 runs (68 atoms, 12 k-points): from 40 s (bands at 15 k-points) to 77 s (bands at 84 k-points) on 16 vCPUs, summing to 2.9 min.", "r²SCAN+SOC single point with band energies (68 atoms, 12 k-points, with a search for the band edges over many further k-points): 48 s on 16 vCPUs (Intel Xeon).", "Together these used 2.1 vCPU-hours.", "Of these, the runs added for a study of the band edges with spin–orbit coupling (methods run: r²SCAN, r²SCAN+SOC) used 74 vCPU-minutes.", "A calculation may also rest on runs that weren't added for it."]}}